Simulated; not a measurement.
{"formula": "Sc2Ir5B2P", "space_group": "P4/mbm", "property": "relaxed structure and formation energy", "method": {"name": "r²SCAN", "program": "our DFT code", "known_error": "On alloys and other crystals with few anions or none in our tests, it missed measured formation enthalpies by 0.05 eV per atom and volumes by 1.5% on average. Its competing phases and elements may have used any of our builds. Put on one zero, their energies agreed within 0.13 meV per atom in nine of ten, but about one magnetic run in fifty ended in another state."}, "notes": ["A learned potential took the relaxation's first steps, and DFT finished it. No distortion of lower symmetry was looked for, except any that an order of spins or orbitals brings, so the crystal may be unstable against one.", "The values with spin–orbit coupling rest on a further run, with no atom moved. All the others leave it out. In our tests on six compounds, our DFT code and VASP differed by 0.01 eV per atom on average in the coupling's effect on the formation energy.", "The hull is built from a list of measured and predicted phases of these elements, in the same method. Most of those were relaxed by a learned potential and then loosely by DFT, which in a few left the potential's cell as it was.", "In our tests the cohesive energies of 22 transition metals missed by 0.4 eV per atom on average, and a compound carries its elements' errors in proportion.", "The states at the Fermi level are averaged over about 0.1 eV.", "A label such as Ir1 counts that element's sites, in the structure's order.", "Our list of phases has no other structure of this formula, so none was compared."], "values": {"formation_energy_eV_per_atom": -0.82, "energy_above_hull_meV_per_atom": 70, "cohesive_energy_eV_per_atom": 6.76, "band_gap_eV": 0.0, "states_at_fermi_level_per_eV_per_atom": 0.21, "unenhanced_sommerfeld_coefficient_mJ_per_K2_per_mol_of_atoms": 0.49, "density_g_per_cm3": 13.94, "volume_Å3_per_atom": 13.14, "magnetic_order": "none", "formation_energy_with_spin_orbit_eV_per_atom": -0.793, "band_gap_with_spin_orbit_eV": 0.0, "states_at_fermi_level_with_spin_orbit_per_eV_per_atom": 0.22, "dimensions_of_bonding": 3, "is_polar": false, "nearest_neighbours_Å": {"Ir–B": 2.23, "Ir–P": 2.58, "Sc–B": 2.59}, "neighbours": {"Sc": "3 B (1 at 2.59 and 2 at 2.77 Å), 10 Ir (2 at 2.75, 4 at 2.83 and 4 at 2.93 Å) and 2 Sc at 3.16 Å", "Ir1": "4 B at 2.25 Å, 4 Ir at 2.71 Å and 4 Sc at 2.75 Å", "Ir2": "2 B at 2.23 Å (90° apart), 2 P at 2.58 Å, 4 Ir (1 at 2.71, 1 at 2.80 and 2 at 2.88 Å) and 4 Sc (2 at 2.83 and 2 at 2.93 Å)", "B": "6 Ir (4 at 2.23 and 2 at 2.25 Å) and 3 Sc (1 at 2.59 and 2 at 2.77 Å)", "P": "8 Ir at 2.58 Å [PIr₈ cube]"}, "lowest_mixture_of_other_formulas": [{"formula": "Sc2Ir5B3", "space_group": "P4/mbm", "share_of_atoms": 0.658, "formation_energy_eV_per_atom": -0.839, "structure_is_from": "our own calculations"}, {"formula": "Sc3Ir7P4", "space_group": "C2/m", "share_of_atoms": 0.295, "formation_energy_eV_per_atom": -1.014, "structure_is_by_analogy": true}, {"formula": "IrP2", "space_group": "P2_1/c", "share_of_atoms": 0.024, "formation_energy_eV_per_atom": -0.829, "structure_is_from": "the Materials Project"}, {"formula": "Sc2Ir6B", "space_group": "Fm-3m", "share_of_atoms": 0.024, "formation_energy_eV_per_atom": -0.825, "structure_is_from": "OQMD"}], "energy_above_that_mixture_meV_per_atom": 70}, "structure": {"cell": {"a": 9.119, "c": 3.161}, "sites": [["Sc", "4g", 0.1747, 0.6747, 0], ["Ir", "2c", 0, 0.5, 0.5], ["Ir", "8j", 0.0712, 0.212, 0.5], ["B", "4g", 0.3755, 0.8755, 0], ["P", "2a", 0, 0, 0]], "relaxed_in": "r²SCAN", "before_relaxation": {"source": "a calculated one from the Alexandria database", "space_group": "P4/mbm", "cell": {"a": 9.202, "c": 3.169}, "sites": [["Sc", "4g", 0.1748, 0.6748, 0], ["Ir", "2c", 0, 0.5, 0.5], ["Ir", "8j", 0.0711, 0.2123, 0.5], ["B", "4g", 0.376, 0.876, 0], ["P", "2a", 0, 0, 0]]}}, "notes_on_the_results": {"notes": ["The formation energy is relative to hcp Sc (ferromagnetic in r²SCAN, unlike the real metal; the moments lower that metal by about 40 meV per Sc atom), fcc Ir, α-rhombohedral B and black P (measured enthalpies usually start from red P or else from white P, which lies higher).", "No lower state came from starting with parallel spins.", "Its electrons could fill whole bands, but these overlap the next by at least 1.22 eV."]}, "run_times": {"relaxation_and_ground_state": ["The learned potential PET-MAD, first guess at the structure, which DFT may not use (20 atoms): 12 s on 4 vCPUs (AMD EPYC).", "Our DFT code, r²SCAN single point, 4 runs (20 atoms): from 11 s (126 k-points, light settings) to 27 s (32 k-points, spin-polarised) on 4 vCPUs (Intel Xeon), summing to 84 s.", "Our DFT code, r²SCAN single point (20 atoms, 324 k-points): 15 s on 16 vCPUs (Intel Xeon).", "Our DFT code, r²SCAN relaxation (20 atoms, 144 k-points, 6 steps): 14 s on 16 vCPUs (AMD EPYC).", "Our DFT code, r²SCAN single point with band energies (20 atoms, 162 k-points, bands at 114 k-points): 25 s on 16 vCPUs (Intel Xeon).", "Our DFT code, r²SCAN single point with density of states (20 atoms, 108 k-points, 864-point k-mesh for the density of states): 19 s on 16 vCPUs (Intel Xeon).", "Our DFT code, r²SCAN+SOC single point with density of states (20 atoms, 108 k-points, 864-point k-mesh for the density of states): 63 s on 16 vCPUs (Intel Xeon).", "Together these used 43 vCPU-minutes."]}}